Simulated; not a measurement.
{"formula": "C15H13ClN2O2S", "space_group": "P-1", "property": "point defect", "of": {"defect": "O vacancy", "site": ["O", "2i", 0.3418, 0.9443, 0.3256]}, "method": {"name": "r²SCAN+rVV10 supercell at one k-point, searched from several starting structures in PBEsol, corrected for its size, and set against HSE06's band edges", "program": "VASP 6.6.1, with our DFT code for the band edges and the permittivity, and pydefect 0.10.1 for the correction", "known_error": "Seven anion vacancies' levels were 0.6 eV from measured ones on average; formation energies were 0.5 eV off for Schottky and Frenkel pairs, nearly all in halides, and a like calculation of neutral oxygen vacancies was 0.8 eV off."}, "notes": ["Charges from +2 to −2 were calculated, in a supercell of 136 atoms whose images lie 11.3 Å apart. There, at one mean-value k-point, away from Γ, VASP relaxed 14 defect structures with PBEsol, and then, with r²SCAN+rVV10, the best at each charge that the defect held. A relaxation stops, often at its first step in the second functional, once it is predicted to gain under 4 meV more in the first or 8 meV in the second, and that gain is counted. One that runs out of steps may have up to 50 meV left. The size correction (after Kumagai and Oba) uses a static permittivity of 2.9 to 4.2 by axis. Of two sites it is on the one that is lowest at a charge of 0, by 2.73 eV in PBEsol. Its other charges were started only there, and on another site its levels may differ.", "The remaining notes are on the crystal's structure and ground state.", "In a crystal of molecules, the gap in r²SCAN+rVV10 was typically 35 to 45% narrower than by G₀W₀ in our tests."], "caution": "Some of these results are doubtful; see the notes after them.", "structure": {"cell": {"a": 6.081, "b": 9.97, "c": 11.435, "alpha": 93.91, "beta": 93.88, "gamma": 93.91}, "sites": [["C", "2i", 0.0003, 0.3663, 0.3024], ["C", "2i", 0.001, 0.6531, 0.095], ["C", "2i", 0.0222, 0.7863, 0.2815], ["C", "2i", 0.0585, 0.8861, 0.8179], ["C", "2i", 0.0874, 0.3122, 0.7986], ["C", "2i", 0.1236, 0.2, 0.1644], ["C", "2i", 0.1565, 0.3284, 0.2242], ["C", "2i", 0.1807, 0.7197, 0.6788], ["C", "2i", 0.2041, 0.7128, 0.0706], ["C", "2i", 0.2104, 0.8461, 0.7394], ["C", "2i", 0.2246, 0.8461, 0.2544], ["C", "2i", 0.2447, 0.9888, 0.4296], ["C", "2i", 0.318, 0.8081, 0.1502], ["C", "2i", 0.3467, 0.4242, 0.205], ["C", "2i", 0.3877, 0.405, 0.6821], ["H", "2i", 0.0198, 0.4657, 0.3484], ["H", "2i", 0.0503, 0.1862, 0.6378], ["H", "2i", 0.0921, 0.419, 0.9679], ["H", "2i", 0.0786, 0.9844, 0.8653], ["H", "2i", 0.0845, 0.0281, 0.4081], ["H", "2i", 0.2246, 0.9068, 0.4879], ["H", "2i", 0.2762, 0.6839, -0.0108], ["H", "2i", 0.2967, 0.6883, 0.6161], ["H", "2i", 0.3515, 0.9145, 0.7258], ["H", "2i", 0.3561, 0.0698, 0.4729], ["H", "2i", 0.3705, 0.4806, 0.3828], ["H", "2i", 0.3649, 0.4378, 0.8533], ["H", "2i", 0.4776, 0.8549, 0.1334], ["O", "2i", 0.3418, 0.9443, 0.3256], ["O", "2i", 0.4256, 0.4325, 0.1096], ["N", "2i", 0.2894, 0.3823, 0.7807], ["N", "2i", 0.4265, 0.5045, 0.304], ["S", "2i", 0.3069, 0.341, 0.5452], ["Cl", "2i", 0.3107, 0.1398, 0.0699]], "relaxed_in": "r²SCAN+rVV10", "starting_structure": "a measured one from the Crystallography Open Database"}, "values": {"host_band_gap_eV": 3.06, "stable_charges": [0], "transition_levels": [], "formation_energy_with_fermi_level_at_valence_band_top_eV": {"0": -1.05}, "formation_energy_with_fermi_level_in_mid_gap_eV": -1.05, "growth_for_these_energies": {"chemical_potentials_from_elements_at_0_K_eV": {"O": -2.56}, "in_equilibrium_with": ["the phases into which the crystal would decompose, in its place", "elemental C", "solid CH₄ from the Materials Project", "solid H₂O from the Materials Project", "solid (NH₄)₂S₅ from the Materials Project", "solid (NH₄)₂S from OQMD"]}}, "ground_state": {"method": "r²SCAN+rVV10", "program": "our DFT code", "energy_above_hull_meV_per_atom": 250, "magnetic_order": "none"}, "notes_on_the_results": {"notes": ["Its formation energy is below zero at every Fermi level, so either the crystal takes up this defect in bulk, or a competing phase that would limit it isn't listed.", "Aligned by the mean electrostatic potential, HSE06's valence-band top lies 0.37 eV below r²SCAN+rVV10's, and its conduction-band bottom 0.35 eV above r²SCAN+rVV10's, whose gap is 2.35 eV with the supercell's settings. Unless it is said below, a deep level stays put while those edges move, so its depth changes by that edge's shift.", "The defect is neutral at every Fermi level, with no level in the gap.", "At a charge of 0, one H atom nearby moves 1.4 Å towards the site, and then has 1 C at 1.09 Å, and two C have formed a bond of 1.50 Å.", "By these energies the crystal can't form from Cl₂, H₂, N₂ and O₂ at 1000 K and 1 bar (−1.20 eV for Cl, −0.71 eV for H, −1.03 eV for N and −1.10 eV for O), so, of the growths that its competing phases allow, the one that needs the least of those gases is taken, whether or not it is the best. These energies put the crystal 250 meV per atom above its competing phases of other formulas, so it is taken as level with them, which narrows the chemical potentials' range or fixes them.", "No growth is in equilibrium with so unstable a crystal. Its own atoms' chemical potentials are on average 0.25 eV higher than those that are used, and one element's may be many times that, which would shift the formation energies, but not the levels.", "Only the nearest neighbours are listed, so longer bonds may be left out. HSE06 often makes so wide a gap too narrow, by a few tenths of an eV or, in the widest, by over 2 eV, so levels may lie further from one edge or both than is given, and one just inside the true gap may be missed. The edges' error also passes into the formation energies of charged states, and of those with a shallow or localised carrier."]}, "run_times": {"this_property": ["Our DFT code, r²SCAN single point, 2 runs (68 atoms): 10 s (16 k-points) and 32 s (60 k-points) on 16 vCPUs (Intel Xeon).", "Our DFT code, r²SCAN single point with band energies, 3 runs (68 atoms): from 11 s (32 k-points, bands at 4 k-points) to 22 s (16 k-points, bands at 86 k-points) on 16 vCPUs (AMD EPYC), summing to 47 s.", "Our DFT code, HSE06 single point with band energies (68 atoms, 16 k-points, bands at 1 k-point): 6.8 min on 32 vCPUs (Intel Xeon).", "Our DFT code, r²SCAN DFPT Γ-point phonons, permittivity and Born charges with their ground state (68 atoms, 24 k-points, further k-points of its own for the field's response): 5.5 min on 16 vCPUs (Intel Xeon).", "pydefect, finite-size charge corrections, 10 runs: 2 to 3 s each on 4 vCPUs, summing to 23 s.", "Its runs, timed or not, include those on the perfect crystal, and any on an element, but not those behind its hull of competing phases."]}}